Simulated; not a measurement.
{"formula": "SeBrCl3", "space_group": "Cc", "property": "electric field gradients and quadrupole couplings", "method": {"name": "r²SCAN+rVV10", "program": "dft", "known_error": "In our tests on 74 crystals, 83 quadrupole couplings of various elements lay typically 10% from the measured ones, and within 25% four times in five, though small ones can be far off."}, "notes": ["The gradients are for atoms at rest. Vzz is the tensor's principal value of largest size. A coupling is the size of eQVzz/h, for the isotope's tabulated quadrupole moment Q (Stone, IAEA, INDC(NDS)-0833, 2021). A site's number counts its element's sites in the structure's order.", "The remaining notes are on the crystal's structure and ground state.", "The gap of a halide in r²SCAN+rVV10 is typically 25 to 35% too narrow, by our tests."], "values": {"sites": {"Se": {"Vzz_1e21_V_per_m2": -10.5, "asymmetry": 0.05}, "Br": {"Vzz_1e21_V_per_m2": 77.7, "asymmetry": 0.03, "isotope": "79Br", "quadrupole_coupling_size_MHz": 580, "highest_NQR_line_MHz": 290}, "Cl1": {"Vzz_1e21_V_per_m2": 18.0, "asymmetry": 0.75, "Vzz_axis": "towards a neighbouring Se", "isotope": "35Cl", "quadrupole_coupling_size_MHz": 35.5, "highest_NQR_line_MHz": 19.3}, "Cl2": {"Vzz_1e21_V_per_m2": 18.7, "asymmetry": 0.67, "Vzz_axis": "towards a neighbouring Se", "isotope": "35Cl", "quadrupole_coupling_size_MHz": 36.9, "highest_NQR_line_MHz": 19.8}, "Cl3": {"Vzz_1e21_V_per_m2": 34.5, "asymmetry": 0.02, "Vzz_axis": "towards a neighbouring Se", "isotope": "35Cl", "quadrupole_coupling_size_MHz": 68.2, "highest_NQR_line_MHz": 34.1}}}, "structure": {"cell": {"a": 7.278, "b": 14.588, "c": 6.213, "beta": 124.17}, "sites": [["Se", "4a", 0, 0.0785, 0], ["Br", "4a", 0.2389, 0.1843, 0.99], ["Cl", "4a", 0.2392, 0.0646, 0.4704], ["Cl", "4a", 0.257, 0.4353, 0.0321], ["Cl", "4a", 0.2805, 0.3217, 0.5146]], "relaxed_in": "r²SCAN+rVV10", "starting_structure": "a calculated one from the Alexandria database"}, "ground_state": {"method": "r²SCAN+rVV10", "program": "dft", "energy_above_hull_meV_per_atom": 23, "magnetic_order": "none"}, "notes_on_the_results": {"notes": ["By Löwdin's projections, Cl1's p orbital along the axis of Vzz holds 1.56 electrons, and the two across it 1.88 each on average; Cl2's p orbital along the axis of Vzz holds 1.55 electrons, and the two across it 1.89 each on average; Cl3's p orbital along the axis of Vzz holds 1.34 electrons, and the two across it 1.93 each on average. These counts move charge from anions to cations, so they compare only between sites with like neighbours, and to about 0.03 electron. In our tests such counts followed large changes of a gradient, but not always those of about 10%."]}, "run_times": {"this_property": ["r²SCAN+rVV10 single point with electric field gradients (10 atoms, 144 k-points): 17 s on 16 vCPUs (Intel Xeon).", "r²SCAN+rVV10 single point (10 atoms, 144 k-points): 19 s on 16 vCPUs (Intel Xeon).", "Together these used 9.6 vCPU-minutes."]}}